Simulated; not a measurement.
{"formula": "Nb3Al3C", "space_group": "Fd-3m", "property": "optical response and colour of a metal", "method": {"name": "r²SCAN", "program": "dft", "known_error": "In our tests on 21 metals, its reflectance near 633 nm missed the measured one by 4 percentage points in the median, but by 19 to 28 in copper, TiN and AuAl₂, and in an earlier test by 38 in VN."}, "notes": ["The spectrum is that of independent particles, without local fields or spin–orbit coupling. The free electrons' damping isn't calculated, but taken as 0.1 eV. The transitions between bands are smeared by 0.1 eV, and their lifetimes, which would smooth peaks and dips, are left out.", "A reflectance is a flat surface's at normal incidence, and the colour is that of its mirror reflection in daylight. They and ε are means over polarisations. The film is free-standing and has that mean ε, and the sunlight is AM1.5G. The sphere is far smaller than the wavelength, and a value for a range is a mean over photon energy. The dip is the lowest clear local minimum from 390 to 750 nm, and its place is only rough.", "The lowest plasmon is taken as the first energy at which ε₁ rises through zero with an ε₂ under 2, or under 5 if that zero is sharp. The strongest peak of energy loss can lie far higher. Over 8 eV ε₁ often grazes zero, so the plasmon can be many eV wide, and another zero could have counted. Its energy hasn't been tested against measurement."], "values": {"unscreened_plasma_energy_of_free_electrons_eV": 2.68, "lowest_plasmon_eV": 19.0, "interband_onset_eV": null, "reflectance_percent": {"450 nm": 47, "550 nm": 51, "633 nm": 54, "650 nm": 54}, "permittivity_at_633_nm": {"ε1": 3.5, "ε2": 23}, "dip_in_reflectance": {"wavelength_nm": 430, "reflectance_percent": 45}, "interband_ε2": {"0.5 eV": 43, "0.75 eV": 40, "1 eV": 40, "1.25 eV": 42, "1.5 eV": 26, "2 eV": 22, "3 eV": 17, "5 eV": 10}, "colour_CIELAB": {"L*": 77, "a*": -1, "b*": 4, "C*": 4}, "sunlight_absorbed_by_an_opaque_piece_percent": 44, "daylight_through_a_10_nm_film_percent": 21, "absorption_of_a_small_sphere_in_water_um2_per_um3": {"400 to 700 nm": 11, "700 to 1350 nm": 4.2}, "mean_interband_ε2_from_800_to_2500_nm": 38}, "structure": {"origin_choice": 2, "cell": {"a": 11.798}, "sites": [["Nb", "48f", 0.4347, 0.125, 0.125], ["Al", "16c", 0, 0, 0], ["Al", "32e", 0.2124, 0.2124, 0.2124], ["C", "16d", 0.5, 0.5, 0.5]], "relaxed_in": "r²SCAN", "starting_structure": "a calculated one from the Alexandria database"}, "ground_state": {"method": "r²SCAN", "program": "dft", "energy_above_hull_meV_per_atom": 36, "magnetic_order": "none"}, "notes_on_the_results": {"notes": ["The mean ε₁ first rises through zero at 0.46 eV, but with an ε₂ of 53 that is too damped to count as a plasmon. The lowest zero that is sharp, or has little loss, is the plasmon at 19.00 eV.", "Up to 8 eV, the mean ε₂ of the transitions between bands has local peaks of 23 at 3.3 eV and 13 at 5.6 eV. It is already over 1 at 0.3 eV, the lowest energy that is looked at, so no onset is given. A clear window, in which it stays under 1 just above the plasmon, is looked for only where the plasmon lies under 5 eV.", "Between 0.5 and 5 eV, a small sphere of it in water absorbs with its most prominent peak at 4.80 eV, where its cross-section for each volume is 49 μm² per μm³ and ε is −1.0 + 9.9i. The sphere's plasmon needs ε₁ near −3.5 and a small ε₂."]}, "run_times": {"this_property": ["r²SCAN single point with independent-particle optics (28 atoms, 6×6×6 k-mesh, 185 empty bands): 26 min on 4 vCPUs (AMD EPYC)."]}}